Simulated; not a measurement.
{"formula": "Ca2V2O7(O2)", "space_group": "C2/c", "property": "magnetic ground state among collinear orders", "method": {"name": "r²SCAN", "program": "dft", "known_error": "On insulators without a U in our tests, it told rightly whether a magnet has a net moment or is an antiferromagnet in 124 of 135, missed measured ordered moments by 0.4 μB on average, and gave an order to 9 of 22 that really have none. Its competing phases and elements may have used one too. Put on one zero, their energies agreed within 0.13 meV per atom in nine of ten, but about one magnetic run in fifty ended in another state."}, "notes": ["The moments are spins alone, and a site's is that within a sphere whose radius is about 0.4 of its atom's shortest bond.", "A label such as O2 counts that element's sites, in the structure's order.", "Where the moments lie on non-metals, the gap in r²SCAN can be far narrower than a hybrid functional's."], "caution": "Some of these results are doubtful; see the notes after them.", "structure": {"cell": {"a": 15.507, "b": 6.539, "c": 8.465, "beta": 114.43}, "sites": [["Ca", "8f", 0.2262, 0.0899, 0.298], ["V", "8f", 0.1206, 0.3845, 0.8524], ["O", "4e", 0, 0.5373, 0.25], ["O", "8f", 0.0368, 0.0988, 0.314], ["O", "8f", 0.1459, 0.2813, 0.0459], ["O", "8f", 0.1484, 0.2214, 0.7256], ["O", "8f", 0.2002, 0.4194, 0.3922]], "relaxed_in": "r²SCAN", "starting_structure": "a calculated one from the Alexandria database"}, "values": {"magnetic_order": "antiferromagnetic", "kind_of_order_is_decided_in_this_method": false, "net_moment_μB_per_formula_unit": 0.0, "site_moments_μB": {"O2": [0.57, -0.57]}, "list_of_orders": [{"order": "spins opposed in all of the O2–O2 pairs at 3.98 Å and none at 6.35 Å", "energy_meV_per_magnetic_atom": -0.1}, {"order": "the ground state's order (spins opposed in all of the O2–O2 pairs at 3.98 Å and all at 6.35 Å)", "energy_meV_per_magnetic_atom": -0.1}, {"order": "spins opposed in all of the O2–O2 pairs at 3.98 Å and half at 6.35 Å", "energy_meV_per_magnetic_atom": -0.1}, {"order": "spins opposed in none of the O2–O2 pairs at 3.98 Å and all at 6.35 Å", "energy_meV_per_magnetic_atom": 0.0}, {"order": "parallel spins", "energy_meV_per_magnetic_atom": 0}]}, "ground_state": {"method": "r²SCAN", "program": "dft", "energy_above_hull_meV_per_atom": 33}, "notes_on_the_results": {"notes": ["By their coarse meshes of k-points, the list's energies can be several meV off.", "The lowest orders that were compared lie within 1 meV per magnetic atom of each other, so in this method the crystal would order only below about 10 K, if at all, unless other pairs of spins couple more strongly.", "The magnetic order is undecided, since the lowest states are too close to rank with confidence. One of them has a net moment of 2.0 μB per formula unit, and the values are for another. Spins are parallel out to 1.21 Å, and opposed in all of the O2–O2 pairs at 3.98 Å and in all at 4.43 Å. The spins form alternating (1 1 −1) layers, 1.6 to 3.6 Å apart.", "This is the lowest state found from seven collinear starts. The list's distances and energies, per magnetic atom, are from rougher runs with fewer k-points, on the structure relaxed from parallel spins. With the full k-points, and relaxed only where that promised a gain, this state lies 0.1 meV per magnetic atom below parallel spins. Relaxing this order promised next to no gain, so its structure is the one to which the parallel start relaxed. The gap depends on the order: in r²SCAN and on the same k-points, another state, with a net moment of 2.0 μB per formula unit, has a gap that is 0.05 eV narrower. The list leaves out further states, from 0.0 up. The atoms that count as magnetic here are 2/9 of the O."]}}